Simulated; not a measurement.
{"formula": "La2PH2I", "space_group": "P-3m1", "property": "refractive index and optical absorption", "method": {"name": "r²SCAN by independent particles, moved to HSE06's gap, without excitons, local fields, phonons or spin–orbit coupling", "program": "dft", "known_error": "In our tests on 54 crystals with direct gaps over 1.2 eV, it missed the refractive index measured below the gap by 3% on average, while Abbe numbers were about a quarter too high, and absorption near the edge was often only half the measured."}, "notes": ["If p, d or f levels of I form a band edge, spin–orbit coupling mixes them, which can brighten a weak or forbidden transition, though not one that parity forbids, and can shrink the spread between polarisations. r²SCAN misplaces the f levels of La, so the transitions from or to them are unreliable.", "The onsets share the error of HSE06's gap. In our tests on 150 semiconductors to which it gave 1 to 4 eV, HSE06 missed the measured gap by 0.3 eV on average, and was up to about 1 eV too narrow in ionic ones.", "The remaining notes are on the crystal's structure and ground state.", "The gap in r²SCAN is typically 20 to 30% too narrow, by our tests."], "values": {"refractive_index_at_long_wavelengths": 2.78, "electronic_permittivity": 7.7, "refractive_index_at_589_nm": 3.21, "refractive_index_at_589_nm_by_polarisation": {"across c": 3.19, "along c": 3.24}, "birefringence_at_long_wavelengths": 0.02, "birefringence_at_589_nm": 0.051, "abbe_number": null, "onset_of_direct_absorption_at_1_per_μm_eV": 2.28, "onset_above_band_gap_eV": 0.51, "onset_of_direct_absorption_at_10_per_μm_eV": 2.57, "direct_absorption_at_589_nm_per_μm": 0, "efficiency_of_an_ideal_solar_cell_0.5_μm_thick_by_direct_absorption_percent": 12.8}, "structure": {"cell": {"a": 4.159, "c": 8.663}, "sites": [["La", "2d", "1/3", "2/3", 0.2056], ["P", "1a", 0, 0, 0], ["H", "2d", "1/3", "2/3", 0.7621], ["I", "1b", 0, 0, 0.5]], "relaxed_in": "r²SCAN", "starting_structure": "a calculated one from the Alexandria database"}, "ground_state": {"method": "r²SCAN", "program": "dft", "energy_above_hull_meV_per_atom": 2, "magnetic_order": "none"}, "notes_on_the_results": {"notes": ["Every transition is moved up by 0.31 eV, which makes the least direct gap 2.13 eV, as in HSE06. The band gap in HSE06 is 1.76 eV, and without phonons nothing is absorbed between the two.", "The transition across r²SCAN's least direct gap, at Γ, is weak: its Kane energy 2|p|²/m is 0.29 eV, as a mean over polarisations (0.00 across c and 0.87 along c). The first transition at that point whose mean Kane energy is 1 eV or more lies 0.41 eV higher.", "Some polarisation reaches 1 per μm at 2.25 eV, and at 2.35 eV all of them do, a spread of 0.10 eV. By axis, it is first reached at 2.35 eV across c and 2.25 eV along c.", "Up to 9 eV, the mean ε₂, smoothed by 0.1 eV, has peaks of 7.2 at 3.1 eV, 10 at 4.3 eV and 9.2 at 5.8 eV.", "The mean index rises by 0.5811 from 656 to 486 nm, for an Abbe number of 3.8, which doesn't count, since the crystal absorbs at or near those wavelengths.", "Sunlight (AM1.5G) offers 20.7 mA/cm² above the band gap of 1.76 eV, of which a film 500 nm thick on a mirror, with no reflection at its front, absorbs 9.6 by direct transitions. With only the radiative loss of a perfect absorber with that gap, a film's efficiency would be 12.8%. With so indirect a gap a real film also absorbs with a phonon's help, as silicon does, and could be far more efficient."]}, "run_times": {"this_property": ["HSE06 single point (6 atoms, 72 k-points): 8 s on 16 vCPUs (Intel Xeon).", "r²SCAN single point with independent-particle optics (6 atoms, 196 k-points, 73 bands, k·p interpolation between the k-points): 42 s on 4 vCPUs (Intel Xeon).", "r²SCAN single point with independent-particle optics (6 atoms, 196 k-points, 1 k-point for the optics, 35 empty bands): 12 s on 4 vCPUs (Intel Xeon).", "Together these used 5.7 vCPU-minutes."]}}